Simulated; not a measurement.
{"formula": "Ca2CuO3", "space_group": "Immm", "property": "core-level binding energy in X-ray photoemission", "of": {"line": "O 1s"}, "method": {"name": "HSE06 without the valence electrons' spin–orbit coupling, with a core electron taken out of one atom in a supercell of 72 atoms, and the valence electrons relaxed (ΔSCF)", "program": "dft", "known_error": "In our tests without moments, this calculation in HSE06 missed 25 measured lines of B to Ti by 0.45 eV on average, mostly on the low side."}, "notes": ["The spins were started in the crystal's antiferromagnetic order.", "Counted from the valence band's top, an energy tells as much of that top as of the atom's charge, and a spectrum that is counted from the Fermi level would lie higher.", "The sites of O are numbered as the structure lists them, and a value without a site is the mean over its atoms.", "The energies are the calculation's own, with no measured line to set their scale. In the supercell, the DFT code's search for a lower state of the electrons was off. Satellites, vibrations and surfaces are left out.", "The remaining notes are on the crystal's structure and ground state.", "r²SCAN can choose the wrong magnetic order, or give one to a crystal that really has none."], "caution": "The crystal's structure or ground state is in some doubt; see the notes after the results.", "structure": {"cell": {"a": 3.248, "b": 3.774, "c": 12.142}, "sites": [["Ca", "4i", 0, 0, 0.3504], ["Cu", "2a", 0, 0, 0], ["O", "2d", 0.5, 0, 0.5], ["O", "4i", 0, 0, 0.1604]], "relaxed_in": "r²SCAN", "starting_structure": "a measured one from the Crystallography Open Database"}, "values": {"binding_energy_from_the_valence_band_top_eV": 526.99, "binding_energy_from_the_valence_band_top_by_site_eV": {"O1": 527.4, "O2": 526.79}, "counted_from": "the valence band's top"}, "ground_state": {"method": "r²SCAN", "program": "dft", "energy_above_hull_meV_per_atom": 0, "magnetic_order": "antiferromagnetic"}, "notes_on_the_results": {"notes": ["The same calculation in plain r²SCAN gives a mean of 528.81 eV. Part of that difference is the core's own, and alike in all of the element's crystals.", "The hole leaves the supercell charged. The DFT code adds 0.37 eV for its periodic images, with the electrons' permittivity of 4.0 to 9.3 that it gives in PBEsol+U.", "The remaining notes are on the crystal's structure and ground state.", "Without a U, the gap in r²SCAN of a compound with moments on an open d shell can be several times too narrow."]}, "run_times": {"this_property": ["HSE06 single point (12 atoms, 60 k-points, spin-polarised): 21 s on 16 vCPUs (AMD EPYC).", "PBEsol+U DFPT permittivity and Born charges with their ground state (12 atoms, 240 k-points, 288-point k-mesh for the field's response in a reduced basis, spin-polarised): 3.4 min on 16 vCPUs (AMD EPYC).", "pydefect, image-charge correction: 2 s on 4 vCPUs (AMD EPYC).", "HSE06 ΔSCF core-level binding energy from a ground state and a core-hole run, 2 runs (72 atoms, 12 k-points, spin-polarised): 68 to 69 min each on 32 vCPUs (AMD EPYC).", "r²SCAN single point (12 atoms, 72 k-points, spin-polarised): 25 s on 4 vCPUs (AMD EPYC).", "r²SCAN ΔSCF core-level binding energy from a ground state and a core-hole run, 2 runs (72 atoms, 12 k-points, spin-polarised): 2.8 to 3.4 min each on 16 vCPUs (AMD EPYC).", "Together these used 76 vCPU-hours."]}}